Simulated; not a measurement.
{"formula": "Cd3ZnS4", "space_group": "P-43m", "property": "large polarons", "method": {"name": "r²SCAN, by Fröhlich's model and Feynman's solution of it, from the band masses, the Born charges and the vibrations at Γ", "program": "dft", "known_error": "In our tests on six simple semiconductors and halides, the electrons' coupling lay within 20% of the value that follows from measurements in five (listed by Devreese, arXiv:cond-mat/0004497) and was half of it in CuCl (whose measured phonon we took from memory), and holes, edges of d or f bands and compounds of Pb, Bi or Po weren't tested."}, "notes": ["Masses are in electron masses, at the polar phonons' energy from each band edge, and α is the Fröhlich coupling. The model leaves out short-range forces, which can trap a carrier whatever its α.", "The remaining notes are on the crystal's structure and ground state.", "The gap in r²SCAN is typically 20 to 30% too narrow, by our tests."], "structure": {"cell": {"a": 5.753}, "sites": [["Cd", "3c", 0, 0.5, 0.5], ["Zn", "1a", 0, 0, 0], ["S", "4e", 0.2365, 0.2365, 0.2365]], "relaxed_in": "r²SCAN", "starting_structure": "a calculated one from the Materials Project"}, "values": {"electron_frohlich_coupling": 0.554, "electron_polaron_binding_meV": 21, "electron_polaron_mass_m_e": 0.18, "hole_frohlich_coupling": 1.28, "hole_polaron_binding_meV": 49, "hole_polaron_mass_m_e": 1.3, "mean_longitudinal_polar_phonon_meV": 37}, "ground_state": {"method": "r²SCAN", "program": "dft", "energy_above_hull_meV_per_atom": 13, "magnetic_order": "none"}, "notes_on_the_results": {"notes": ["ε∞ is 5.51 and ε₀ is 9.06, and 1/ε∞ − 1/ε₀, as a mean over directions, is 0.0712. The longitudinal polar modes that screen most lie at about 38 meV.", "Electrons, at Γ: the conductivity mass is 0.17, and α uses ⟨√m⟩² = 0.17. Summed over the polar modes, α is 0.55, and with a mean phonon of 37 meV the length √(ħ/2mω) is 24.9 Å. The polaron is bound by 20.8 meV, and its mass is 0.18.", "Holes, at Γ: the conductivity mass is 1.0, and α uses ⟨√m⟩² = 0.88, over 3 bands. Summed over the polar modes, α is 1.28, and with a mean phonon of 37 meV the length √(ħ/2mω) is 10.8 Å. The polaron is bound by 48.6 meV, and its mass is 1.3. By direction and band, the masses run from about 0.15 to 3.4 or more, so one mass stands for them only roughly."]}, "run_times": {"this_property": ["r²SCAN DFPT Γ-point phonons, permittivity and Born charges with their ground state (8 atoms, 5×5×5 k-mesh, further k-points of its own for the field's response): 21 s on 16 vCPUs (AMD EPYC).", "r²SCAN single point with band energies (8 atoms, 54 k-points, bands at 49 k-points): 12 s on 4 vCPUs (AMD EPYC).", "Together these used 6.4 vCPU-minutes."]}}